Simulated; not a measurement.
{"formula": "CaCuP", "space_group": "P6_3/mmc", "property": "point defect", "of": {"defect": "Cu vacancy"}, "method": {"name": "r²SCAN supercell at one k-point, searched from several starting structures in PBEsol, corrected for its size, and set against HSE06's band edges", "program": "VASP 6.6.1, with our DFT code for the band edges and the permittivity, and pydefect 0.10.1 for the correction", "known_error": "This sort of defect wasn't checked systematically, but donors' levels deeper than 0.1 eV were 0.4 eV from measured ones on average, and anion vacancies' 0.6 eV; formation energies were 0.5 eV off for Schottky and Frenkel pairs, nearly all in halides, and a like calculation of neutral oxygen vacancies was 0.8 eV off; those tests had no host whose gap r²SCAN closes."}, "notes": ["Charges from +1 to −1 were calculated, in a supercell of 48 atoms whose images lie 10.5 Å apart. There, at one mean-value k-point, away from Γ, VASP relaxed six defect structures with PBEsol, and then, with r²SCAN, the best at each charge that the defect held. A relaxation stops, often at its first step in the second functional, once it is predicted to gain under 4 meV more in the first or 8 meV in the second, and that gain is counted. One that runs out of steps may have up to 50 meV left. The size correction (after Kumagai and Oba) uses a static permittivity of 16.1 to 19.3 by axis, from our DFT code's perturbation theory with r²SCAN. That functional gives this crystal next to no gap, so the permittivity is a rough one, from a coarse k-mesh that avoids the points of high symmetry, and with the response to a field in HSE06."], "caution": "Some of these results are doubtful; see the notes after them.", "values": {"host_band_gap_eV": 0.41, "stable_charges": [0, -1], "transition_levels": [{"charges": "0/-1", "above_valence_band_eV": 0.01, "below_conduction_band_eV": 0.4, "kind": "shallow acceptor"}], "formation_energy_with_fermi_level_at_valence_band_top_eV": {"0": -0.06, "-1": -0.05}, "formation_energy_with_fermi_level_in_mid_gap_eV": -0.25, "growth_for_these_energies": {"favours_the_defect": "most", "chemical_potentials_from_elements_at_0_K_eV": {"Cu": -0.42}, "in_equilibrium_with": ["solid CaP from the Materials Project"]}, "opposite_growth": {"chemical_potentials_from_elements_at_0_K_eV": {"Cu": 0.0}, "in_equilibrium_with": ["elemental Cu"], "adds_to_formation_energy_eV": 0.42}}, "structure": {"cell": {"a": 4.01, "c": 7.895}, "sites": [["Ca", "2a", 0, 0, 0], ["Cu", "2c", "1/3", "2/3", 0.25], ["P", "2d", "1/3", "2/3", 0.75]], "relaxed_in": "r²SCAN", "starting_structure": "a calculated one from the Materials Project"}, "ground_state": {"method": "r²SCAN", "program": "our DFT code", "energy_above_hull_meV_per_atom": 0, "magnetic_order": "none"}, "notes_on_the_results": {"notes": ["Aligned by the mean electrostatic potential, HSE06's valence-band top lies 0.32 eV below r²SCAN's, and its conduction-band bottom 0.12 eV above r²SCAN's, whose bands overlap by 0.03 eV with the supercell's settings. Since its bands meet or nearly do, r²SCAN's edges needn't be the same states as HSE06's, so whatever rests on them is rough. Unless it is said below, a deep level stays put while those edges move, so its depth changes by that edge's shift.", "The level (0/−1) is shallow: no deeper state of its hole was found by a search that began in PBEsol, and a hydrogen-like model with a calculated band mass of 0.23 free-electron masses binds it by roughly 0.011 eV.", "At a charge of −1, its 3 nearest P (at first 2.32 Å away) move about 0.05 Å outwards.", "When neutral it costs about nothing, so it mixes freely with the host.", "With so narrow a gap in r²SCAN the bands are far from parabolic, so the band mass is rough, and so is a shallow level's depth.", "The remaining notes are on the crystal's structure and ground state.", "The ground state's bands, in r²SCAN, touch or overlap only slightly, and that functional can close a real gap."]}, "run_times": {"this_property": ["Our DFT code, r²SCAN single point (6 atoms, 108 k-points): 5 s on 4 vCPUs (AMD EPYC).", "Our DFT code, HSE06 single point with band energies (6 atoms, 196 k-points, bands at 2 k-points): 32 s on 16 vCPUs (AMD EPYC).", "Our DFT code, r²SCAN single point with band energies (6 atoms, 196 k-points, bands at 4 k-points): 7 s on 4 vCPUs (AMD EPYC).", "Our DFT code, r²SCAN DFPT permittivity and Born charges with their ground state (6 atoms, 108 k-points): 2.4 min on 4 vCPUs (AMD EPYC).", "Our DFT code, HSE06 DFPT permittivity and Born charges with their ground state (6 atoms, 108 k-points): 12 min on 16 vCPUs (AMD EPYC).", "Our DFT code, r²SCAN DFPT Γ-point phonons with their ground state (6 atoms, 108 k-points): 7.9 min on 4 vCPUs (AMD EPYC).", "pydefect, finite-size charge corrections, 5 runs: 2 to 3 s each on 4 vCPUs (AMD EPYC), summing to 11 s.", "Its runs, timed or not, include those on the perfect crystal, and any on an element, but not those behind its hull of competing phases."]}}